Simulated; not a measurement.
{"formula": "Ca2NiPd4Ge3", "space_group": "P-4m2", "property": "magnetic moments under pressure", "method": {"name": "r²SCAN, from cells of slightly less and more volume with the shape and atoms relaxed, at 0 K", "program": "dft", "known_error": "In our tests of r²SCAN on three strongly magnetic metals, the net moment's fall with pressure was within 12% of the measured one in two of them, but three times too small in YFe₂, and in 29 crystals whose d ln m/d ln V was 1 or more, another meta-GGA found no magnetic order in half, and typically differed by a factor of two in the rest."}, "caution": "Some of these results are doubtful; see the notes after them.", "values": {"log_moment_slope_with_log_volume": null, "hydrostatic_bulk_modulus_GPa": 99.6}, "structure": {"cell": {"a": 4.135, "c": 10.562}, "sites": [["Ca", "2g", 0, 0.5, 0.241], ["Ni", "1a", 0, 0, 0], ["Pd", "1c", 0.5, 0.5, 0.5], ["Pd", "1d", 0, 0, 0.5], ["Pd", "2g", 0, 0.5, 0.8649], ["Ge", "1b", 0.5, 0.5, 0], ["Ge", "2g", 0, 0.5, 0.6345]], "relaxed_in": "r²SCAN", "starting_structure": "a calculated one from the Alexandria database"}, "ground_state": {"method": "r²SCAN", "program": "dft", "energy_above_hull_meV_per_atom": 98, "magnetic_order": "antiferromagnetic", "kind_of_order_is_decided_in_this_method": false}, "notes_on_the_results": {"notes": ["With 2% less and more volume (steps of 0.02 in ln V), and the shape and atoms relaxed, in the same magnetic order, the pressure changes by +2.07 and −1.91 GPa, which is a bulk modulus of 99.6 GPa. Each 1% of volume changes a by 0.58% and c by −0.16%.", "The moments are too weak for a slope, at 0.029 μB per atom. From the squeezed cell to the stretched one, the integral of the spin density's size is 0.000, 0.029 and 0.046 μB per atom.", "Its elastic constants didn't settle whether the structure is mechanically stable, and these results are for it with its symmetry kept.", "The remaining notes are on the crystal's structure and ground state.", "The magnetic order is undecided, since the lowest states are too close to rank with confidence. Only some starts reach its moments, and DFT often gives such a metal moments that the real one lacks, so this one's may not be real."]}, "run_times": {"this_property": ["r²SCAN relaxation in a fixed cell, 9 runs (20 atoms, 288 k-points, spin-polarised): from 92 s (1 step) to 5.3 min (4 steps) on 16 vCPUs (Intel Xeon), summing to 31 min."]}}